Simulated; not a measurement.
{"formula": "Cs2Li2NpTe4", "space_group": "C2/m", "property": "Bader charges", "method": {"name": "r²SCAN+rVV10, with Bader's analysis of the density", "program": "our DFT code", "known_error": "In our tests on over 100 crystals, our DFT code's and VASP's mean charges of an element differed by 0.01 e in the median, and by about 0.3 e at most, in perchlorates, where our DFT code's match a calculation with all the electrons."}, "notes": ["Sites are numbered by element in the order of the structure's list, and are given only where an element's atoms differ by 0.05 e or more.", "A Bader charge is not an oxidation state: in a salt it's usually smaller, and in an alloy it also counts how the atoms share the space.", "Our own script averages the atoms' charges, and gives any maximum of the density on a bond between two like atoms of a non-metal or metalloid to those atoms.", "The values leave out spin–orbit coupling.", "The remaining notes are on the crystal's structure and ground state.", "A partly filled 5f shell has several states in r²SCAN, and a calculation can end in one that is up to 0.1 eV per atom above the lowest, with another gap and another ranking of the magnetic orders.", "The ground state's moments on neptunium are the spins alone, without the orbital moments that spin–orbit coupling brings. The real moments on neptunium, and their order, may be quite different, or they may vanish.", "With moments on an open 5f shell, the gap in r²SCAN+rVV10 was typically one to two thirds of HSE06's in our tests, both without spin–orbit coupling, which may narrow them.", "r²SCAN+rVV10 can choose the wrong magnetic order, or give one to a crystal that really has none."], "values": {"mean_charges_e": {"Cs": 0.76, "Li": 0.87, "Np": 1.73, "Te": -1.25}, "charges_of_unlike_sites_e": {"Te1": -1.34, "Te2": -1.16}, "mean_basin_volumes_Å3": {"Cs": 39.9, "Li": 4.0, "Np": 22.6, "Te": 51.5}}, "structure": {"cell": {"a": 16.715, "b": 4.6, "c": 8.731, "beta": 108.98}, "sites": [["Cs", "4i", 0.137, 0, 0.5639], ["Li", "4i", 0.3188, 0, 0.0142], ["Np", "2a", 0, 0, 0], ["Te", "4i", 0.1913, 0, 0.1639], ["Te", "4i", 0.4841, 0, 0.2264]], "relaxed_in": "r²SCAN+rVV10", "starting_structure": "a calculated one from the Alexandria database"}, "ground_state": {"method": "r²SCAN+rVV10", "program": "our DFT code", "energy_above_hull_meV_per_atom": 0, "magnetic_order": "antiferromagnetic"}, "run_times": {"this_property": ["Our DFT code, r²SCAN+rVV10 single point with Bader charges (18 atoms, 64 k-points, spin-polarised): 12 min on 16 vCPUs (Intel Xeon)."]}}